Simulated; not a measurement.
{"formula": "Ta2PtSe2S4", "space_group": "C2/m", "property": "Bader charges", "method": {"name": "r²SCAN+rVV10, with Bader's analysis of the density", "program": "our DFT code", "known_error": "In our tests on over 100 crystals, our DFT code's and VASP's mean charges of an element differed by 0.01 e in the median, and by about 0.3 e at most, in perchlorates, where our DFT code's match a calculation with all the electrons."}, "notes": ["Sites are numbered by element in the order of the structure's list, and are given only where an element's atoms differ by 0.05 e or more.", "A Bader charge is not an oxidation state: in a salt it's usually smaller, and in an alloy it also counts how the atoms share the space.", "Our own script averages the atoms' charges, and gives any maximum of the density on a bond between two like atoms of a non-metal or metalloid to those atoms.", "Electrons between the atoms, as in an electride, count as an atom's unless the density has a maximum there.", "The values leave out spin–orbit coupling."], "structure": {"cell": {"a": 12.248, "b": 3.308, "c": 9.991, "beta": 115.13}, "sites": [["Pt", "2a", 0, 0, 0], ["Ta", "4i", 0.3188, 0, 0.706], ["Se", "4i", 0.0029, 0, 0.2475], ["S", "4i", 0.2092, 0, 0.1265], ["S", "4i", 0.3322, 0, 0.4531]], "relaxed_in": "r²SCAN+rVV10", "starting_structure": "a calculated one from the Open Quantum Materials Database"}, "values": {"mean_charges_e": {"Pt": 0.07, "Ta": 2.02, "Se": -0.48, "S": -0.78}, "charges_of_unlike_sites_e": {"S1": -0.7, "S2": -0.86}, "mean_basin_volumes_Å3": {"Pt": 19.6, "Ta": 12.0, "Se": 25.0, "S": 22.4}}, "ground_state": {"method": "r²SCAN+rVV10", "program": "our DFT code", "energy_above_hull_meV_per_atom": 22, "magnetic_order": "none"}, "run_times": {"this_property": ["Our DFT code, r²SCAN+rVV10 single point with Bader charges (9 atoms, 480 k-points): 17 s on 16 vCPUs (AMD EPYC)."]}}